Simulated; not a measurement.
{"formula": "Na2TlPmI6", "space_group": "R3", "property": "Bader charges", "method": {"name": "r²SCAN+rVV10, with Bader's analysis of the density", "program": "our DFT code", "known_error": "In our tests on ten compounds of lanthanides with 4f in the core, our DFT code's charge on the lanthanide was 0.03 to 0.08 e higher than VASP's, and no other element's differed by more."}, "notes": ["A Bader charge is not an oxidation state: in a salt it's usually smaller, and in an alloy it also counts how the atoms share the space.", "Our own script averages the atoms' charges, and gives any maximum of the density on a bond between two like atoms of a non-metal or metalloid to those atoms.", "The values leave out spin–orbit coupling.", "The remaining notes are on the crystal's structure and ground state.", "Pm is calculated as trivalent, with its 4f electrons held in the core, so their moment and levels are left out. Its PAW file is pslibrary's, regenerated with an added f projector that was set by agreement with VASP.", "The gap in r²SCAN+rVV10 is usually too narrow, but the 4f levels that are left out, above all Pr's and Tb's, can really lie inside a wide gap, and make the real one narrower still.", "With spin–orbit coupling a gap in r²SCAN+rVV10 is usually too narrow, so it needn't be nearer the real one than the gap without.", "The ground state's values with spin–orbit coupling are our DFT code's without it, plus the changes that VASP finds in r²SCAN, since our DFT code can't add it with our PAW files that hold 4f electrons in the core."], "caution": "The crystal's structure or ground state is in some doubt; see the notes after the results.", "values": {"mean_charges_e": {"Na": 0.87, "Tl": 0.61, "Pm": 1.91, "I": -0.71}, "mean_basin_volumes_Å3": {"Na": 10.2, "Tl": 33.5, "Pm": 20.3, "I": 54.6}}, "structure": {"cell": {"a": 8.006, "c": 22.09}, "sites": [["Na", "3a", 0, 0, 0], ["Na", "3a", 0, 0, 0.4874], ["Tl", "3a", 0, 0, 0.1868], ["Pm", "3a", 0, 0, 0.6736], ["I", "9b", 0.0028, 0.3408, 0.4144], ["I", "9b", 0.0113, 0.6242, 0.2518]], "relaxed_in": "r²SCAN+rVV10", "starting_structure": "a calculated one from the Alexandria database"}, "ground_state": {"method": "r²SCAN+rVV10", "program": "our DFT code", "energy_above_hull_meV_per_atom": 38, "magnetic_order_without_4f_moments": "none"}, "notes_on_the_results": {"notes": ["The remaining notes are on the crystal's structure and ground state.", "The ground state's band edges weren't searched for again with spin–orbit coupling, so its gap with that may be too wide."]}, "run_times": {"this_property": ["Our DFT code, r²SCAN+rVV10 single point with Bader charges (10 atoms, 100 k-points): 27 s on 4 vCPUs (AMD EPYC)."]}}